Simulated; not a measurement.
{"series": "N(CH3)2* → CH3NCH2* + H* on θ-CuAl₂(001)", "what_changes": "the layer that covers the face", "about": "These values are gathered from the members' own records, and the series may have further members that aren't given here. A pair of members is compared in the methods that have both. The methods disagree on it if two put it in opposite orders, each by more than any stated margin, and it's otherwise too close to tell if one is within that margin. Signs are counted likewise. A percentage is null where the mean size is within the margin. Agreement between methods doesn't show that they're right.", "quantities": [{"quantity": "the top above the reactants, in eV", "methods_and_checks": ["Plane-wave PAW DFT. rev-vdW-DF2 made the structures and vibrations, from starts that learned potentials proposed, and r²SCAN+rVV10, optB88-vdW and RPBE are single points on those structures. optB88-vdW is close kin to rev-vdW-DF2, so their agreement shows little. RPBE has no dispersion, so it binds large fragments too weakly, to the slab and to each other. A star marks what is adsorbed. Energies are electronic, with no zero-point energy unless they say so. PET-MAD ran with D3 dispersion. A covered cell keeps its whole layer, and no barrier to getting through that is counted. Against 15 barriers of small molecules on Ru, Rh, Ir and NiAl, derived from measurements (three are those of functionals that match molecular beams, one of them RPBE), the mean absolute error was 0.41 eV (46% of the mean size) in rev-vdW-DF2, 0.50 (55%) in r²SCAN+rVV10, 0.35 (39%) in optB88-vdW and 0.16 (18%) in RPBE. On average rev-vdW-DF2 put the 7 from the gas 0.56 eV (77%) too low, the 5 splittings on the surface 0.29 eV (31%) too low and the 3 recombinations 0.28 eV (22%) too high. In rev-vdW-DF2, 29 differences between them of over 0.2 eV (0.87 on average) were 58% off, and 86% had the right sign. So rev-vdW-DF2 missed our pass mark (0.2 eV and 25%, with differences under 50% off and 85% right in sign). RPBE met it. Trends between faces are barely tested. No measured case had a halogen, a precursor or a large ligand, or was on Mo or a silicide. That check is of clean faces. Among spectators only two values were checked, water's binding among O on Ru and CO's barrier to burning among O on Rh (with 0.44 of a layer, against the measured 0.5), and the mean absolute error was 0.18 eV (20% of the mean size) in rev-vdW-DF2, 0.33 (37%) in r²SCAN+rVV10, 0.18 (21%) in optB88-vdW and 0.27 (30%) in RPBE. These are too few for a pass."], "members": [{"member": "none", "rev-vdW-DF2": 0.96, "r²SCAN+rVV10": 1.19, "optB88-vdW": 0.91, "RPBE": 0.89}, {"member": "O*, 20 in the cell, or 13.7 a nm²", "note": "Its own record lists doubts. ", "r²SCAN+rVV10": 2.03, "optB88-vdW": 2.35, "RPBE": 2.25}]}]}